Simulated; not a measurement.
{"formula": "MnF2", "space_group": "P4_2/mnm", "property": "the electronic and static permittivities, Born charges and optical vibrations at Γ", "method": {"name": "the dielectric response, starting from the crystal as relaxed in BLYP", "program": "our DFT code", "run_in": "BLYP", "as_run": ["Our DFT code calculated the response to a field and the vibrations at Γ by perturbation theory in BLYP, for the relaxed crystal, in its magnetic order."], "by_quantity": ["birefringence: BLYP, of the electrons alone, at long wavelengths; in size", "refractive index: BLYP, of the electrons alone, at long wavelengths"], "in_general": "Perturbation theory gives the electronic permittivity and, except in most magnets, the Born charges. Where it can't take the ground state's functional, another stands in. Harmonic vibrations give the ions' part. Against measurements, r²SCAN's electronic permittivity was typically 5% off (HSE06's 2%), at worst 31% high or 66% low, and the top frequency 3%. Across 120 crystals, r²SCAN's static permittivity was typically 4% off below 20, and 21% above. Our DFT code gives the electrons' response and force constants. A repeat uses VASP. Our own scripts take slopes where runs give only forces or Berry phases, impose symmetry and sum rules, find the modes, and apply Gonze and Lee's formulas."}, "notes": ["Our DFT code calculated the response to a field and the vibrations at Γ by perturbation theory in BLYP, for the relaxed crystal, in its magnetic order."], "values": {"electronic_permittivity": 2.85, "static_permittivity": 9.5, "refractive_index": 1.69, "birefringence": 0.012, "lowest_optical_vibration_at_Γ_in_cm⁻¹": 76, "highest_vibration_at_Γ_without_the_longitudinal_shift_in_cm⁻¹": 427, "highest_vibration_at_Γ_with_the_longitudinal_shift_in_cm⁻¹": 440}, "structure": {"cell": {"a": 4.979, "c": 3.339}, "sites": [["Mn", "2a", 0, 0, 0], ["F", "4f", 0.3032, 0.3032, 0]], "relaxed_in": "BLYP", "starting_structure": "a measured one from the Crystallography Open Database"}, "notes_on_the_results": {"notes": ["Electronic permittivity ε∞, with the ions held: 2.87 in the plane of a and b and 2.83 along c, with a mean of 2.85. Well below the gap and above the vibrations, the mean gives a refractive index of 1.690, and the birefringence is 0.012, with the lower index for a field along c.", "Born charges in e, as means over directions: Mn +2.45 (principal values +2.14, +2.57 and +2.64), F −1.22 (principal values −1.67, −1.32 and −0.68).", "Static permittivity, with the ions free and the cell held: 9.32 in the plane of a and b and 9.73 along c, with a mean of 9.46. Of the 6.60 that the ions add to the mean, 2.67 comes from the vibration at 157 cm⁻¹ (kinetic energy 72% F and 28% Mn), 2.30 from that at 231 cm⁻¹ (59% F and 41% Mn) and 1.45 from that at 311 cm⁻¹ (85% F and 15% Mn). The polar vibrations' mean frequency, weighted by what each adds and taken over inverse squares, is 198 cm⁻¹.", "Optical vibrations at Γ, without the longitudinal shift, in cm⁻¹: 76, 114, 157* (×2), 196 (×2), 220, 231*, 236* (×2), 274, 279, 311* (×2), 427. Those marked * are infrared-active. The lowest one's kinetic energy is 100% F, and the highest one's 100% F. With the field that a long polar wave brings, the highest frequency in any direction is 440 cm⁻¹, and that vibration's kinetic energy is 70% F and 30% Mn."]}, "run_times": {"this_calculation": ["Our DFT code, BLYP DFPT Γ-point phonons, permittivity and Born charges with their ground state (6 atoms, 180 k-points, 360-point k-mesh for the field's response in a reduced basis, spin-polarised): 57 s on 16 vCPUs (Intel Xeon)."]}}